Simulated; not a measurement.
{"formula": "Y4GeSiTe2", "space_group": "P2/m", "property": "band gap", "method": {"name": "HSE06, without phonons or spin–orbit coupling, but for the values that name the coupling", "program": "dft", "known_error": "In our tests HSE06 closed several narrow gaps, of up to 0.3 eV, and an optical one of 0.75 eV. A zero can also be false where the real crystal has a lower symmetry."}, "notes": ["The calculation keeps the crystal's symmetry, so it could miss a gap that needs orbitals or charges to order, or atoms to pair."], "structure": {"cell": {"a": 7.308, "b": 4.226, "c": 7.487, "beta": 109.02}, "sites": [["Y", "2m", 0.2609, 0, 0.7809], ["Y", "2n", 0.2402, 0.5, 0.2191], ["Ge", "1a", 0, 0, 0], ["Si", "1e", 0.5, 0.5, 0], ["Te", "1f", 0, 0.5, 0.5], ["Te", "1g", 0.5, 0, 0.5]], "relaxed_in": "r²SCAN+rVV10", "starting_structure": "a calculated one from the Alexandria database"}, "values": {"band_gap_eV": 0.0, "band_gap_with_spin_orbit_eV": 0.0}, "ground_state": {"method": "r²SCAN+rVV10", "program": "dft", "energy_above_hull_meV_per_atom": 8, "band_gap_eV": 0.0, "band_gap_with_spin_orbit_eV": 0.0, "magnetic_order": "none"}, "notes_on_the_results": {"notes": ["When HSE06 is made self-consistent with spin–orbit coupling, there is still no gap."]}, "run_times": {"this_property": ["HSE06 single point with band energies (8 atoms, 80 k-points, bands at 7 k-points): 42 s on 16 vCPUs (Intel Xeon).", "r²SCAN+SOC single point with band energies (8 atoms, 120 k-points, with a search for the band edges over many further k-points): 28 s on 16 vCPUs (Intel Xeon).", "HSE06+SOC single point with band energies (8 atoms, 80 k-points, bands at 2 k-points): 2.6 min on 32 vCPUs (Intel Xeon).", "r²SCAN single point (8 atoms, 48 k-points): 10 s on 4 vCPUs (Intel Xeon).", "r²SCAN single point (8 atoms, 384 k-points): 11 s on 16 vCPUs (Intel Xeon).", "r²SCAN single point with band energies (8 atoms, 224 k-points, bands at 311 k-points): 9 s on 16 vCPUs (AMD EPYC).", "Together these used 1.8 vCPU-hours."]}}